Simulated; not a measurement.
{"formula": "ZnGa2S4", "space_group": "I-4", "property": "an insulator's optical gap, which is its quasiparticle gap less the exciton's binding", "method": {"name": "G₀W₀ with the Wannier–Mott model, starting from the crystal as relaxed in r²SCAN", "program": "dft", "as_run": ["Optical gap by G₀W₀, with the Wannier–Mott model in place of the Bethe–Salpeter equation, in the DFT code, from r²SCAN's states on its structure from r²SCAN. Spin–orbit coupling, phonons and the ions' screening are left out."], "by_quantity": ["optical gap: G₀W₀ and the Wannier–Mott model, for the lowest exciton, which may be dark or indirect; with the binding by the Wannier–Mott model"], "in_general": "The lowest singlet exciton's binding energy is taken off G₀W₀'s gap from r²SCAN, which copper can make 1 eV too low. Spin–orbit coupling, phonons and the ions' screening are left out. The result missed 45 measured optical gaps above 3 eV by 0.4 eV on average, against HSE06's 0.8. It was 0.3 eV too high in d⁰ and f⁰ oxides under 5 eV, probably partly because our basis is incomplete, and averaged 0.3 too low above 5 eV. The DFT code calculates the quasiparticle levels and solves the equation. Our own scripts extrapolate both in k-points and basis, subtract the binding from the gap, and use the Wannier–Mott formula for an exciton that is too wide.", "caveats": ["No parameter was fitted to measurement, but r²SCAN is G₀W₀'s usual start here because it came nearest to measured gaps in tests, which may have included this crystal."]}, "notes": ["Optical gap by G₀W₀, with the Wannier–Mott model in place of the Bethe–Salpeter equation, in the DFT code, from r²SCAN's states on its structure from r²SCAN. Spin–orbit coupling, phonons and the ions' screening are left out."], "structure": {"cell": {"a": 5.311, "c": 10.399}, "sites": [["Zn", "2a", 0, 0, 0], ["Ga", "2b", 0, 0, 0.5], ["Ga", "2c", 0, 0.5, 0.25], ["S", "8g", 0.241, 0.2503, 0.6301]], "relaxed_in": "r²SCAN", "starting_structure": "a calculated one from the Materials Project"}, "values": {"optical_gap_by_G₀W₀_and_the_Wannier–Mott_model_in_eV": "3.92 (with the binding by the Wannier–Mott model)", "energy_of_the_lowest_direct_exciton_by_G₀W₀_and_the_Wannier–Mott_model_in_eV": 3.92, "excess_of_the_least_direct_gap_over_the_band_gap_by_G₀W₀_before_the_exciton_in_eV": 0, "binding_energy_of_the_exciton_that_the_optical_gap_counts_in_eV": "0.07 (by the Wannier–Mott model)", "band_gap_by_G₀W₀_before_the_exciton_in_eV": 3.99, "is_found_to_have_a_dark_or_weak_lowest_exciton_with_no_bright_line_within_0.4_eV_(counted_as_no_if_its_brightness_isn't_calculated)": false}, "notes_on_the_results": {"notes": ["Band gap by G₀W₀: 3.99 eV, direct, at Γ. Other k-points, in another valley or along a flat band, lie so near an edge in energy that whether the gap is direct is too close to tell. Taken at face value, the valence band is 0.04 eV lower at a point near k = (0.17, 0, 0.33) than at Γ. Here k is in the reciprocal axes of the conventional cell.", "The bands' curvature at r²SCAN's least direct gap suggests an exciton with a radius of 18 Å, too wide for the equation's k-meshes, so the equation wasn't tried. The Wannier–Mott model stands in, with r²SCAN's masses and an electronic permittivity of 5.51 by perturbation theory. It gives a binding energy of 0.07 eV. The exciton's brightness isn't calculated.", "Optical gap: 3.92 eV, with a numerical error of about 0.08 eV."], "on_the_method": {"caveats": ["The bands' curvature at r²SCAN's least direct gap suggests an exciton with a radius of 18 Å, too wide for the equation's k-meshes, so the equation wasn't tried. The Wannier–Mott model stands in, with r²SCAN's masses and an electronic permittivity of 5.51 by perturbation theory. It gives a binding energy of 0.07 eV."], "uncertainty_of_the_calculation": {"optical gap": "0.08 eV"}}}, "run_times": {"this_calculation": ["G₀W₀@r²SCAN quasiparticle energies with their ground state, 6 runs (7 atoms): from 5 s (4 k-points, 364 bands, 100 eV screening cutoff) to 41 s (4 k-points, 1,439 bands, 260 eV screening cutoff) on 4 vCPUs (AMD EPYC), summing to 1.8 min.", "r²SCAN single point with band energies, 2 runs (7 atoms): 5 s (75 k-points, bands at 4 k-points) and 9 s (245 k-points, bands at 53 k-points) on 4 vCPUs.", "r²SCAN DFPT permittivity and Born charges with their ground state (7 atoms, 144 k-points, 288-point k-mesh for the field's response in a reduced basis, 800-point k-mesh for the sum of the electric susceptibility): 69 s on 16 vCPUs (Intel Xeon).", "Together these used 27 vCPU-minutes."]}}